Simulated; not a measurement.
{"formula": "ScN", "space_group": "Fm-3m", "property": "relaxed structure and ground state", "method": {"name": "revPBE", "program": "dft", "in_general": "The crystal is relaxed with density functional theory in a plane-wave PAW code, using revPBE, a GGA functional, with spin. DFT starts from a learned potential's guess (PET-MAD or PET-OMat) where that lies near the starting structure, and from the starting structure too where the guess goes far. A few collinear magnetic orders are tried wherever a moment survives, and the relaxation keeps the starting symmetry unless such an order lowers it. All this is at 0 K, for perfectly ordered crystals, without zero-point energy, spin–orbit coupling, a Hubbard U or long-range dispersion forces."}, "structure": {"cell": {"a": 4.536}, "sites": [["Sc", "4a", 0, 0, 0], ["N", "4b", 0.5, 0.5, 0.5]], "relaxed_in": "revPBE", "starting_structure": "a measured one from the Crystallography Open Database", "before_relaxation": {"space_group": "Fm-3m", "cell": {"a": 4.5}, "sites": [["Sc", "4a", 0, 0, 0], ["N", "4b", 0.5, 0.5, 0.5]]}}, "values": {"volume_Å3_per_atom": 11.67, "density_g_per_cm3": 4.2, "formation_energy_eV_per_atom": -1.747, "band_gap_eV": 0.0, "magnetic_order": "none"}, "measured": ["Measured at an unlisted temperature: a = 4.500 Å (Schuster and Bauer, Journal of the Less-Common Metals 109, 345, 1985; COD 1539297). The relaxed volume is 2.4% larger."], "notes_on_the_results": {"notes": ["Relaxed ScN: space group Fm-3m, 2 atoms in the primitive cell, 11.67 Å³ per atom, 4.20 g/cm³", "Neighbours: Sc has 6 N at 2.27 Å and 12 Sc at 3.21 Å [ScN₆ octahedron]. N has 6 Sc at 2.27 Å.", "Formation energy: −1.747 eV per atom, from hcp Sc (space group P6_3/mmc, ferromagnetic in revPBE, unlike the real metal) and N₂ molecules.", "Magnetism: no moments. No lower state came from starting with parallel spins.", "Band gap (revPBE): none, or under 0.05 eV, as the valence and conduction bands touch or nearly do. The density of states at the Fermi level, averaged over about 0.1 eV, is under 0.02 per eV per atom."]}, "run_times": {"this_calculation": ["revPBE single point, 4 runs (2 atoms): from 2 s (7×7×7 k-mesh, spin-polarised) to 3 s (13×13×13 k-mesh, spin-polarised, light settings) on 4 vCPUs (AMD EPYC), summing to 11 s.", "revPBE relaxation, 2 runs (2 atoms): 3 s (16×16×16 k-mesh, 5 steps) and 4 s (21×21×21 k-mesh, 3 steps) on 4 vCPUs (AMD EPYC).", "revPBE single point with band energies, 3 runs (2 atoms, 12×12×12 k-mesh): from 2 s (bands at 5 k-points) to 3 s (bands at 898 k-points) on 4 vCPUs (AMD EPYC), summing to 8 s.", "Together these used 1.7 vCPU-minutes."]}}